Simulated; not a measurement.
{"formula": "Sr2SiO4", "space_group": "Fddd", "property": "Seebeck coefficient against doping and temperature", "of": {"carriers": "holes"}, "method": {"name": "Boltzmann equation at a constant relaxation time, on HSE06's bands with spin–orbit coupling, as our own script fitted them to its levels and r²SCAN's", "program": "The DFT code and BoltzTraP2 26.3.1", "known_error": "In our only tests with gaps over 1 eV in r²SCAN, on three oxides and TiCoSb, whose gaps reach 2.2 eV, it fell short of all 14 measured coefficients, typically by a third."}, "notes": ["BoltzTraP2 interpolated the bands from 194 k-points that symmetry leaves distinct, and misses further points near the edges by about 1 meV.", "Each mass is that of one parabolic band with as many holes and the same conductivity or Seebeck coefficient.", "The values without an axis are for grains of all orientations side by side.", "While one sign of carrier conducts, the coefficient depends on how the relaxation time changes with energy, and not on its length. The second set of values has scattering in proportion to the density of states, which in doped crystals missed measurements by more, nearly always falling short, and sometimes had the wrong sign.", "Doping only moves the Fermi level in the static crystal's bands, which is crude at 10²¹ per cm³. Phonon drag and polarons are left out, and whether the crystal can be so doped or so heated isn't calculated.", "The remaining notes are on the crystal's structure and ground state.", "The gap in r²SCAN is typically 20 to 30% too narrow, by our tests."], "caution": "Some of these results are doubtful; see the notes after them.", "values": {"net_doping_per_cm3": [1e+18, 1e+19, 1e+20, 1e+21], "seebeck_coefficient_microvolt_per_K": {"300 K": [696, 498, 304, 126], "600 K": [768, 570, 372, 176], "900 K": [807, 609, 410, 213]}, "seebeck_coefficient_with_scattering_by_density_of_states_microvolt_per_K": {"300 K": [614, 416, 226, 76], "600 K": [717, 518, 322, 136], "900 K": [766, 568, 370, 176]}, "seebeck_coefficient_by_axis_microvolt_per_K": {"a": {"300 K": [690, 492, 298, 120], "600 K": [761, 563, 365, 169], "900 K": [801, 603, 405, 208]}, "b": {"300 K": [699, 501, 307, 129], "600 K": [772, 573, 375, 179], "900 K": [808, 610, 412, 214]}, "c": {"300 K": [697, 499, 305, 128], "600 K": [771, 572, 374, 179], "900 K": [811, 612, 414, 217]}}, "conductivity_over_relaxation_time_1e18_per_ohm_m_s": {"300 K": [0.011, 0.11, 1.1, 9.8], "600 K": [0.0081, 0.081, 0.8, 7.2], "900 K": [0.0057, 0.057, 0.57, 5.2]}, "conductivity_over_relaxation_time_by_axis_1e18_per_ohm_m_s": {"a": {"300 K": [0.01, 0.1, 0.99, 8.5], "600 K": [0.0068, 0.068, 0.68, 5.9], "900 K": [0.0047, 0.047, 0.46, 4.2]}, "b": {"300 K": [0.014, 0.14, 1.4, 13], "600 K": [0.011, 0.11, 1.0, 9.5], "900 K": [0.0076, 0.076, 0.75, 6.9]}, "c": {"300 K": [0.0094, 0.094, 0.93, 8.2], "600 K": [0.0068, 0.068, 0.68, 6.1], "900 K": [0.0049, 0.049, 0.48, 4.4]}}, "fermi_level_below_the_valence_band_top_eV": {"300 K": [-0.14, -0.08, -0.02, 0.06], "600 K": [-0.35, -0.23, -0.11, 0.02], "900 K": [-0.58, -0.4, -0.22, -0.04]}, "conductivity_mass_in_electron_masses": {"300 K": [2.5, 2.5, 2.5, 2.9], "600 K": [3.5, 3.5, 3.5, 3.9], "900 K": [4.9, 4.9, 5.0, 5.4]}, "seebeck_mass_in_electron_masses": {"300 K": [4.8, 4.8, 4.9, 4.8], "600 K": [4.2, 4.2, 4.2, 3.9], "900 K": [3.8, 3.8, 3.8, 3.6]}, "highest_power_factor_over_relaxation_time_1e10_W_per_m_K2_s": {"300 K": 17, "600 K": 22, "900 K": 24}, "doping_at_that_power_factor_per_cm3": {"300 K": 6e+20, "600 K": 9e+20, "900 K": 1e+21}, "seebeck_coefficient_at_that_power_factor_microvolt_per_K": {"300 K": 160, "600 K": 189, "900 K": 213}, "gap_of_these_bands_eV": 5.67}, "structure": {"origin_choice": 2, "cell": {"a": 6.404, "b": 10.188, "c": 12.957}, "sites": [["Sr", "16f", 0.125, 0.4396, 0.125], ["Si", "8a", 0.125, 0.125, 0.125], ["O", "32h", 0.026, 0.2762, 0.4422]], "relaxed_in": "r²SCAN", "starting_structure": "a calculated one from the Open Quantum Materials Database"}, "ground_state": {"method": "r²SCAN", "program": "dft", "energy_above_hull_meV_per_atom": 53, "magnetic_order": "none"}, "notes_on_the_results": {"notes": ["The bands are r²SCAN's, corrected by a fit to HSE06's own levels at 38 k-points. Near the edges the fit misses a point that is left out of it by about 2 meV, on average.", "The bands have a gap of 5.67 eV, against a gap of 4.66 eV in r²SCAN with spin–orbit coupling.", "Within 0.3 eV of their top, the valence bands have maxima at a point near k = (0.58, 0, 0) (2 valleys), at a point near k = (0, 0.64, 0) (2 valleys, 0.03 eV lower) and at the zone-boundary point k = (0.5, 0.5, 0.5) (2 valleys, 0.27 eV lower). Here k is in the reciprocal axes of the conventional cell. Valleys with a barrier of under 15 meV between them count as one.", "The highest power factor is sought among the dopings of 10¹⁷ to 10²¹ per cm³ that give the coefficient the carriers' own sign, and leave the Fermi level within 0.5 eV of the gap. At 900 K it is still rising at one of those limits.", "The remaining notes are on the crystal's structure and ground state.", "The crystal lies 53 meV per atom above another structure of this formula, one from the Materials Project in space group P2_1/c."]}, "run_times": {"this_property": ["r²SCAN+SOC single point with band energies, 4 runs (14 atoms, 45 k-points): from 12 s (bands at 8 k-points) to 40 s (bands at 149 k-points) on 16 vCPUs (AMD EPYC), summing to 85 s.", "Gaussian-process model of a hybrid's correction to the bands, 3 runs: 1 to 2 s each on 4 vCPUs (AMD EPYC), summing to 4 s.", "HSE06+SOC single point with band energies, 2 runs (14 atoms, 3×3×3 k-mesh, light settings): 65 s (bands at 12 k-points) and 71 s (bands at 18 k-points) on 16 vCPUs (AMD EPYC).", "BoltzTraP2, band interpolation and Boltzmann transport (14 atoms, 10 bands, 194 irreducible k-points): 5 s on 4 vCPUs (AMD EPYC).", "BoltzTraP2, band interpolation and search for valleys (14 atoms, 10 bands, 194 irreducible k-points): 2 s on 4 vCPUs (AMD EPYC).", "Together these used 60 vCPU-minutes."]}}